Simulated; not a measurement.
{"material": "amorphous Ga₀.₈La₀.₂O₁.₅ on 4H-SiC", "family": "amorphous insulators on GaN and silicon carbide", "design": {"channel": "4H-SiC", "host": "Ga", "guest": "La", "share": 0.2, "nitrogen": 0}, "what": "one cell of amorphous Ga₀.₈La₀.₂O₁.₅", "formula": "Ga37La9O69", "method": "Quenched from the melt with the learned potential PET-MAD, which also gave the vibrations, and relaxed with its cell in r²SCAN (our DFT code). The gap with vibrations is from one snapshot, so its difference from the gap at rest is noisy. A gap is at Γ. It passes over one filled level for every 20 anions, and up to as many empty ones that are spread over fewer than ten atoms. The optical permittivity is from r²SCAN in VASP.", "check_against_measurements": {"summary": "Barriers for holes were compared with 18 photoemission values from three groups, mostly of simple oxides on GaN. A change of insulator within one group's values was 0.63 eV off, against 1.03 eV for predicting no change, but among the metal oxides alone it was hardly better than predicting no change. Barriers for electrons failed the same check (1.6 eV off, no better than no change), and oxynitrides, the interface's own dipole and the other properties are unchecked.", "properties": {"barrier for holes": {"bar": "missed, with an error in a change of 0.63 eV, where 0.5 was allowed and predicting no change gives 1.03", "least_change_taken_as_resolved": "0.65 eV"}}, "failed": {"barrier for electrons": "an error in a change of 1.63 eV, against a bar of 0.50 and 1.60 for predicting no change"}}, "known_limit": "Against 12 measured cases on GaN and SiC, ten of this method's conduction edges were within about 0.8 eV, as often high as low. MgO's was about 3 eV too low, and that of an oxide of Al and Ti 1.5 eV too high. So a change in the barrier for electrons between insulators was no better than predicting none.", "caveats": ["By our own rule, a cell is partly crystallised if its cations' strongest Bragg peak is over half a perfect crystal's. Glassy ones have 0.15 to 0.4 of it, and some lie between.", "The hybrid's gaps of these glasses can miss those of real films by about 2 eV either way. Silica's is 9.9 eV against a measured 8.9 (Afanas'ev and Stesmans, 2000), and MgO's barriers on GaN are 2.3 eV for holes and 0.1 for electrons, against a measured 1.2 and 2.8 (Supardan and colleagues, 2019)."], "quench_ps": 15.0, "partly_crystallised": false, "density_g_cm3": 5.204, "optical_permittivity_zz": 3.496, "gap_ev": {"r2scan": 3.04, "hse06": 4.124, "dielectric_dependent_pbe0": 5.207, "dielectric_dependent_pbe0_with_vibrations": 5.179}, "cations": {"Ga": {"anions_around": 4.27, "median_bond_angstrom": 1.867}, "La": {"anions_around": 6.556, "median_bond_angstrom": 2.486}}, "largest_force_left_ev_angstrom": 0.038, "structure_from_learned_potential": {"lattice_angstrom": [[11.605, 0.0, 0.0], [0.0, 11.605, 0.0], [0.0, 0.0, 11.605]], "sites_fractional": [["O", 0.6833, 0.5556, 0.7427], ["Ga", 0.0009, 0.126, 0.7038], ["Ga", 0.0772, 0.3753, 0.7709], ["O", 0.0677, 0.886, 0.4594], ["O", 0.0394, 0.3966, 0.4421], ["O", 0.0745, 0.2585, 0.6644], ["O", 0.6752, 0.3175, 0.772], ["Ga", 0.5605, 0.6527, 0.2851], ["O", 0.1023, 0.381, 0.9275], ["O", 0.7727, 0.8307, 0.2096], ["O", 0.9055, 0.3969, 0.78], ["O", 0.4522, 0.5638, 0.7105], ["O", 0.5546, 0.4815, 0.9347], ["O", 0.4816, 0.0609, 0.3318], ["O", 0.9104, 0.7137, 0.3564], ["Ga", 0.731, 0.579, 0.0487], ["La", 0.2538, 0.9702, 0.6641], ["O", 0.3548, 0.029, 0.1159], ["O", 0.294, 0.2306, 0.297], ["La", 0.2481, 0.2788, 0.5137], ["Ga", 0.8953, 0.7308, 0.1983], ["Ga", 0.4346, 0.7677, 0.0942], ["Ga", 0.638, 0.0259, 0.354], ["La", 0.5467, 0.6872, 0.8379], ["Ga", 0.6586, 0.3633, 0.924], ["O", 0.6158, 0.8773, 0.4261], ["Ga", 0.4443, 0.2164, 0.3242], ["Ga", 0.9073, 0.3117, 0.4448], ["Ga", 0.7401, 0.529, 0.4666], ["O", 0.3654, 0.1898, 0.9231], ["O", 0.5029, 0.7925, 0.2302], ["O", 0.4328, 0.568, 0.3154], ["O", 0.2562, 0.3964, 0.7569], ["O", 0.6718, 0.0733, 0.1987], ["O", 0.4551, 0.8662, 0.9723], ["Ga", 0.8584, 0.7691, 0.8833], ["O", 0.4725, 0.3253, 0.7067], ["O", 0.2754, 0.8071, 0.1266], ["O", 0.9601, 0.1691, 0.3769], ["Ga", 0.771, 0.8139, 0.3925], ["O", 0.2435, 0.882, 0.8605], ["Ga", 0.6849, 0.2371, 0.1717], ["O", 0.8014, 0.9811, 0.386], ["O", 0.1973, 0.0853, 0.493], ["Ga", 0.7511, 0.0267, 0.8328], ["O", 0.7778, 0.389, 0.3885], ["O", 0.7309, 0.9881, 0.987], ["O", 0.2762, 0.5132, 0.5188], ["Ga", 0.625, 0.3181, 0.4283], ["Ga", 0.7155, 0.8663, 0.644], ["Ga", 0.301, 0.5342, 0.6733], ["Ga", 0.9697, 0.8718, 0.589], ["O", 0.0608, 0.8338, 0.7119], ["O", 0.5997, 0.0682, 0.8137], ["O", 0.5824, 0.7853, 0.6541], ["Ga", 0.0589, 0.9518, 0.1442], ["O", 0.1262, 0.5736, 0.085], ["Ga", 0.9504, 0.1789, 0.2152], ["Ga", 0.818, 0.2776, 0.7283], ["O", 0.7272, 0.7021, 0.948], ["O", 0.0643, 0.26, 0.1484], ["La", 0.5355, 0.1392, 0.6336], ["La", 0.2508, 0.2168, 0.0964], ["O", 0.9707, 0.8481, 0.9572], ["O", 0.0745, 0.5086, 0.6828], ["Ga", 0.2924, 0.928, 0.0034], ["Ga", 0.4815, 0.4928, 0.0785], ["O", 0.3553, 0.4018, 0.0771], ["O", 0.6869, 0.657, 0.3865], ["O", 0.041, 0.7978, 0.1858], ["O", 0.4157, 0.6326, 0.0186], ["O", 0.9292, 0.6534, 0.793], ["Ga", 0.8384, 0.536, 0.7333], ["O", 0.608, 0.5639, 0.1534], ["Ga", 0.0802, 0.6723, 0.7152], ["O", 0.8298, 0.8056, 0.552], ["Ga", 0.5691, 0.4489, 0.6887], ["O", 0.0643, 0.6704, 0.5419], ["O", 0.3222, 0.1603, 0.6723], ["La", 0.5283, 0.0671, 0.9966], ["O", 0.5753, 0.2989, 0.2706], ["O", 0.9235, 0.0332, 0.1559], ["O", 0.7932, 0.8771, 0.7835], ["La", 0.3303, 0.9417, 0.3067], ["O", 0.8604, 0.5318, 0.5701], ["Ga", 0.4969, 0.8361, 0.5285], ["O", 0.8693, 0.599, 0.1261], ["O", 0.8341, 0.2772, 0.1757], ["Ga", 0.0864, 0.9216, 0.8782], ["O", 0.8452, 0.2389, 0.5751], ["Ga", 0.167, 0.6964, 0.1667], ["O", 0.2298, 0.6457, 0.7666], ["O", 0.1897, 0.6782, 0.3262], ["O", 0.1349, 0.0138, 0.27], ["O", 0.466, 0.271, 0.4722], ["O", 0.1408, 0.9993, 0.0211], ["Ga", 0.3505, 0.2666, 0.7889], ["Ga", 0.0686, 0.0456, 0.4144], ["Ga", 0.3258, 0.623, 0.414], ["Ga", 0.779, 0.9709, 0.133], ["O", 0.6201, 0.4437, 0.5331], ["Ga", 0.8098, 0.0853, 0.5118], ["O", 0.7166, 0.0225, 0.6258], ["O", 0.6218, 0.2505, 0.028], ["La", 0.9677, 0.4216, 0.0707], ["O", 0.958, 0.0351, 0.5757], ["O", 0.8648, 0.1391, 0.7953], ["O", 0.3676, 0.7707, 0.4643], ["La", 0.2532, 0.5206, 0.9426], ["Ga", 0.0615, 0.7403, 0.3987], ["O", 0.1037, 0.0493, 0.7868], ["O", 0.6735, 0.1612, 0.4464], ["Ga", 0.0194, 0.5184, 0.5355], ["O", 0.4342, 0.9706, 0.5795], ["O", 0.7816, 0.4419, 0.9864]]}, "structure_after_r2scan": {"lattice_angstrom": [[11.655, -0.035, 0.123], [-0.035, 11.507, 0.263], [0.123, 0.263, 11.746]], "sites_fractional": [["O", 0.6854, 0.5551, 0.7381], ["Ga", 0.996, 0.1222, 0.701], ["Ga", 0.0754, 0.3731, 0.7731], ["O", 0.0551, 0.8892, 0.4471], ["O", 0.0425, 0.3969, 0.4448], ["O", 0.0737, 0.2582, 0.669], ["O", 0.676, 0.3215, 0.7762], ["Ga", 0.5606, 0.6506, 0.2838], ["O", 0.0978, 0.3915, 0.9261], ["O", 0.7754, 0.834, 0.2121], ["O", 0.9037, 0.392, 0.7788], ["O", 0.4549, 0.5573, 0.7128], ["O", 0.5572, 0.4833, 0.9366], ["O", 0.4841, 0.0621, 0.3324], ["O", 0.9077, 0.7096, 0.357], ["Ga", 0.7324, 0.5796, 0.0545], ["La", 0.2481, 0.9671, 0.6719], ["O", 0.3554, 0.0305, 0.1174], ["O", 0.298, 0.2347, 0.3005], ["La", 0.2493, 0.2798, 0.516], ["Ga", 0.8949, 0.7321, 0.2002], ["Ga", 0.4362, 0.7678, 0.09], ["Ga", 0.6413, 0.0281, 0.3544], ["La", 0.5527, 0.6804, 0.8352], ["Ga", 0.6656, 0.3699, 0.924], ["O", 0.6134, 0.8757, 0.4239], ["Ga", 0.4471, 0.2189, 0.3271], ["Ga", 0.9088, 0.3143, 0.4444], ["Ga", 0.7447, 0.5298, 0.4654], ["O", 0.3628, 0.1882, 0.9262], ["O", 0.5039, 0.7913, 0.2232], ["O", 0.4315, 0.5661, 0.3174], ["O", 0.2566, 0.3935, 0.76], ["O", 0.6753, 0.0753, 0.1987], ["O", 0.452, 0.8763, 0.9719], ["Ga", 0.8588, 0.7631, 0.8787], ["O", 0.4748, 0.3179, 0.703], ["O", 0.2791, 0.807, 0.1284], ["O", 0.9579, 0.1706, 0.3778], ["Ga", 0.7697, 0.8137, 0.3928], ["O", 0.2366, 0.8792, 0.8708], ["Ga", 0.685, 0.2405, 0.1713], ["O", 0.8009, 0.982, 0.3877], ["O", 0.1885, 0.0887, 0.5028], ["Ga", 0.7465, 0.021, 0.8315], ["O", 0.7824, 0.3941, 0.3858], ["O", 0.7315, 0.993, 0.9877], ["O", 0.2785, 0.5105, 0.5222], ["Ga", 0.6276, 0.3207, 0.4252], ["Ga", 0.7149, 0.8623, 0.6431], ["Ga", 0.3056, 0.5311, 0.673], ["Ga", 0.9676, 0.8688, 0.5827], ["O", 0.0644, 0.8317, 0.6982], ["O", 0.5967, 0.0654, 0.8124], ["O", 0.5801, 0.7823, 0.653], ["Ga", 0.0628, 0.958, 0.1574], ["O", 0.1291, 0.5776, 0.0856], ["Ga", 0.9468, 0.1811, 0.218], ["Ga", 0.8153, 0.2763, 0.7254], ["O", 0.7258, 0.6996, 0.9468], ["O", 0.0647, 0.2639, 0.1528], ["La", 0.5321, 0.1322, 0.63], ["La", 0.2521, 0.2188, 0.1064], ["O", 0.9646, 0.8398, 0.957], ["O", 0.0746, 0.5075, 0.6808], ["Ga", 0.2927, 0.9318, 0.0057], ["Ga", 0.4813, 0.4931, 0.0773], ["O", 0.354, 0.4032, 0.076], ["O", 0.6848, 0.6563, 0.3837], ["O", 0.0434, 0.7988, 0.1909], ["O", 0.4167, 0.635, 0.0151], ["O", 0.9293, 0.6515, 0.7885], ["Ga", 0.8401, 0.5345, 0.7305], ["O", 0.6049, 0.5627, 0.1536], ["Ga", 0.0829, 0.6709, 0.7065], ["O", 0.8272, 0.8016, 0.5516], ["Ga", 0.5725, 0.4444, 0.6874], ["O", 0.0661, 0.6701, 0.5356], ["O", 0.3208, 0.1567, 0.677], ["La", 0.5288, 0.074, 0.995], ["O", 0.5784, 0.3036, 0.2703], ["O", 0.9257, 0.0364, 0.1582], ["O", 0.7858, 0.8721, 0.783], ["La", 0.3401, 0.9351, 0.3026], ["O", 0.8619, 0.5287, 0.5686], ["Ga", 0.4953, 0.8337, 0.5291], ["O", 0.8681, 0.6022, 0.1295], ["O", 0.8336, 0.2812, 0.1767], ["Ga", 0.0831, 0.924, 0.8939], ["O", 0.843, 0.2391, 0.5743], ["Ga", 0.169, 0.696, 0.1686], ["O", 0.2321, 0.6451, 0.7577], ["O", 0.1909, 0.6793, 0.3267], ["O", 0.1431, 0.0227, 0.2715], ["O", 0.468, 0.2705, 0.4713], ["O", 0.1395, 0.9994, 0.0267], ["Ga", 0.3508, 0.2631, 0.7887], ["Ga", 0.0717, 0.0507, 0.4136], ["Ga", 0.3246, 0.6226, 0.4131], ["Ga", 0.7812, 0.9752, 0.1307], ["O", 0.6247, 0.4398, 0.533], ["Ga", 0.8096, 0.0853, 0.5101], ["O", 0.7115, 0.0196, 0.6223], ["O", 0.6236, 0.2546, 0.0301], ["La", 0.9683, 0.4269, 0.0721], ["O", 0.9534, 0.033, 0.5776], ["O", 0.8595, 0.1342, 0.7912], ["O", 0.371, 0.7687, 0.4596], ["La", 0.2523, 0.5255, 0.9398], ["Ga", 0.0584, 0.7424, 0.3926], ["O", 0.0941, 0.0445, 0.7895], ["O", 0.6753, 0.1624, 0.4434], ["Ga", 0.0212, 0.5169, 0.5356], ["O", 0.4282, 0.9643, 0.5818], ["O", 0.7851, 0.4477, 0.9874]]}, "run_times": ["r²SCAN and HSE06 on the channel's crystal in our DFT code (8 atoms): 8 s on 16 vCPUs (Intel Xeon).", "melt, quench and vibrations of the glass with PET-MAD, 6 runs (115 atoms): 2,805 to 3,115 s each on 4 vCPUs (AMD EPYC).", "r²SCAN relaxation of the glass in our DFT code, 6 runs (115 atoms): 160 to 260 s each on 16 vCPUs (AMD EPYC, Intel Xeon).", "levels of the glass in our DFT code, once with HSE06 and twice with dielectric-dependent PBE0, 6 runs (115 atoms): 448 to 508 s each on 16 vCPUs (AMD EPYC).", "melt and quench of the insulator on the channel with PET-MAD, 10 runs (290 atoms): 1,436 to 1,788 s each on 16 vCPUs (AMD EPYC).", "r²SCAN relaxation of the stack in our DFT code, 10 runs (386 atoms): 267 to 905 s each on 16 vCPUs (AMD EPYC, Intel Xeon)."]}